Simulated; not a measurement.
{"formula": "Zr6VGa2", "space_group": "P-62m", "property": "orbital make-up of the electronic states", "method": {"name": "r²SCAN, with Löwdin's projections of the states", "program": "our DFT code", "known_error": "In our tests on 61 crystals, our DFT code and VASP agreed within 0.05 eV on a centre and 1 point on a share nine times in ten, but another choice of orbitals often changes a share by 10 to 60% of itself, and typically moves a centre by 0.1 eV, or by 0.3 for an early metal's d and 0.7 for a metal's p."}, "notes": ["Our DFT code projects the states on free atoms' orbitals, made orthogonal by Löwdin's method, and our own script averages over energy, so counts and shares are approximate.", "A shell's centre is the mean energy of the middle 80% of its filled states, over all its element's atoms, and its marks are the means around their 10% and 90% points. Its count includes its share of the bonds, so a formally empty shell has one too.", "Energies are from the Fermi level, and states are counted down to −17 eV. A shell may have gaps between its marks, so its centre is a mean and needn't be a level. Weight in a distant band can pull a mark far out, and the centre too.", "Densities of states are of both spins, and are converged to about 5%, except beside narrow peaks and in dips. Those at the Fermi level are averaged over about 0.1 eV, so beside a steep edge they take in its tail.", "The rest of the states lies in shells that aren't named, such as most elements' outer s, or in no orbital, as between the atoms. Most metals' empty p shells aren't projected on, so their neighbours' counts and shares take in part of that weight.", "The remaining notes are on the crystal's structure and ground state.", "r²SCAN can give a metal moments that are too large, or that the real one lacks, and can choose the wrong order."], "caution": "The crystal's structure or ground state is in some doubt; see the notes after the results.", "structure": {"cell": {"a": 7.346, "c": 3.998}, "sites": [["Zr", "3f", 0.4147, 0, 0], ["Zr", "3g", 0.7534, 0, 0.5], ["V", "1a", 0, 0, 0], ["Ga", "2d", "1/3", "2/3", 0.5]], "relaxed_in": "r²SCAN", "starting_structure": "a calculated one from the Alexandria database"}, "values": {"filled_shells": {"Zr 4d": {"electrons_per_atom": 3.0, "centre_eV": -1.44, "lower_mark_eV": -3.5, "upper_mark_eV": -0.3}, "V 3d": {"electrons_per_atom": 3.9, "centre_eV": -1.36, "lower_mark_eV": -2.3, "upper_mark_eV": -0.5}, "Ga 4s": {"electrons_per_atom": 1.2, "centre_eV": -6.45, "lower_mark_eV": -7.3, "upper_mark_eV": -4.0}, "Ga 4p": {"electrons_per_atom": 2.6, "centre_eV": -1.88, "lower_mark_eV": -3.6, "upper_mark_eV": -0.5}}, "states_at_the_fermi_level_per_eV_per_atom": 0.85, "mean_states_per_eV_per_atom_in_ranges_from_the_fermi_level": {"−1.5 to 0 eV": 1.23, "−0.3 to 0 eV": 0.8, "0 to 0.3 eV": 0.71, "0 to 1.5 eV": 0.86}, "shares_at_the_fermi_level_percent": {"Zr 4d": 74, "Ga 4p": 8, "V 3d": 8, "the rest": 10}, "states_at_the_fermi_level_per_eV_per_atom_of_its_element": {"Zr 4d": 0.94, "V 3d": 0.58, "Ga 4s": 0.015, "Ga 4p": 0.32}}, "ground_state": {"method": "r²SCAN", "program": "our DFT code", "energy_above_hull_meV_per_atom": 63, "magnetic_order": "ferrimagnetic", "kind_of_order_is_decided_in_this_method": false}, "notes_on_the_results": {"notes": ["Within 1.5 eV of the Fermi level the density of states, per eV and atom and averaged over about 0.1 eV, is highest (1.75) at −1.40 eV. It stays above half of that from −1.68 to −0.28 eV, which reaches beyond those 1.5 eV. Within 1.5 eV of the Fermi level it is lowest (0.53) at +0.30 eV.", "The remaining notes are on the crystal's structure and ground state.", "The magnetic order is undecided, since the lowest states are too close to rank with confidence."]}, "run_times": {"this_property": ["Our DFT code, r²SCAN single point with density of states (9 atoms, 324 k-points, 2,057-point k-mesh for the density of states, spin-polarised): 62 s on 16 vCPUs (AMD EPYC)."]}}